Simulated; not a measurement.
{"formula": "La2BiO5", "space_group": "C2", "property": "electric field gradients and quadrupole couplings", "method": {"name": "r²SCAN", "program": "dft", "known_error": "In our tests on 74 crystals, 83 quadrupole couplings of various elements lay typically 10% from the measured ones, and within 25% four times in five, though small ones can be far off."}, "notes": ["The gradients are for atoms at rest. Vzz is the tensor's principal value of largest size. A coupling is the size of eQVzz/h, for the isotope's tabulated quadrupole moment Q (Stone, IAEA, INDC(NDS)-0833, 2021, and for Bi arXiv:2503.19488). A site's number counts its element's sites in the structure's order. The gradients are calculated with harder PAW data than usual, which can change the gradients at elements other than Bi by about a tenth.", "Spin–orbit coupling is left out, which can move the gradients at and beside Bi. In our tests it moved some heavy elements' by next to nothing, and Bi's in Bi₂Se₃ by over half.", "The remaining notes are on the crystal's structure and ground state.", "The gap in r²SCAN is typically 20 to 30% too narrow, by our tests."], "caution": "Some of these results are doubtful; see the notes after them.", "values": {"sites": {"La1": {"Vzz_1e21_V_per_m2": 23.9, "asymmetry": 0.58, "isotope": "139La", "quadrupole_coupling_size_MHz": 119, "highest_NQR_line_MHz": 24.6}, "La2": {"Vzz_1e21_V_per_m2": 15.0, "asymmetry": 0.92, "isotope": "139La", "quadrupole_coupling_size_MHz": 74.6, "highest_NQR_line_MHz": 14.5}, "La3": {"Vzz_1e21_V_per_m2": 12.3, "asymmetry": 0.01, "isotope": "139La", "quadrupole_coupling_size_MHz": 61.1, "highest_NQR_line_MHz": 13.1}, "La4": {"Vzz_1e21_V_per_m2": 12.7, "asymmetry": 0.01, "isotope": "139La", "quadrupole_coupling_size_MHz": 63.5, "highest_NQR_line_MHz": 13.6}, "Bi1": {"Vzz_1e21_V_per_m2": -10.9, "asymmetry": 0.01, "Vzz_axis": "at 47° to its shortest bond (to O)", "isotope": "209Bi", "quadrupole_coupling_size_MHz": 112, "highest_NQR_line_MHz": 18.6}, "Bi2": {"Vzz_1e21_V_per_m2": -29.8, "asymmetry": 0.92, "Vzz_axis": "along b", "isotope": "209Bi", "quadrupole_coupling_size_MHz": 304, "highest_NQR_line_MHz": 47.0}, "O1": {"Vzz_1e21_V_per_m2": 12.1, "asymmetry": 0.22, "isotope": "17O", "quadrupole_coupling_size_MHz": 7.48, "highest_NQR_line_MHz": 2.22}, "O2": {"Vzz_1e21_V_per_m2": 6.04, "asymmetry": 0.6, "isotope": "17O", "quadrupole_coupling_size_MHz": 3.74, "highest_NQR_line_MHz": 1.06}, "O3": {"Vzz_1e21_V_per_m2": 9.11, "asymmetry": 0.17, "isotope": "17O", "quadrupole_coupling_size_MHz": 5.64, "highest_NQR_line_MHz": 1.68}, "O4": {"Vzz_1e21_V_per_m2": 9.94, "asymmetry": 0.25, "isotope": "17O", "quadrupole_coupling_size_MHz": 6.15, "highest_NQR_line_MHz": 1.82}, "O5": {"Vzz_1e21_V_per_m2": 5.95, "asymmetry": 0.29, "isotope": "17O", "quadrupole_coupling_size_MHz": 3.68, "highest_NQR_line_MHz": 1.09}}}, "structure": {"cell": {"a": 5.684, "b": 17.007, "c": 5.613, "beta": 93.78}, "sites": [["La", "2a", 0, 0, 0], ["La", "2a", 0, 0.3247, 0], ["La", "2a", 0, 0.6618, 0], ["La", "2b", 0, 0.1633, 0.5], ["Bi", "2b", 0, 0.5115, 0.5], ["Bi", "2b", 0, 0.8074, 0.5], ["O", "4c", 0.1604, 0.4259, 0.7336], ["O", "4c", 0.2351, 0.7451, 0.2615], ["O", "4c", 0.2383, 0.585, 0.7373], ["O", "4c", 0.248, 0.5518, 0.2616], ["O", "4c", 0.2495, 0.2531, 0.2448]], "relaxed_in": "r²SCAN", "starting_structure": "a calculated one from the Materials Project"}, "ground_state": {"method": "r²SCAN", "program": "dft", "energy_above_hull_meV_per_atom": 109, "magnetic_order": "none"}, "notes_on_the_results": {"notes": ["By Löwdin's projections, Bi1's p orbital along the axis of Vzz holds 0.57 electrons, and the two across it 0.57 each on average; Bi2's p orbital along the axis of Vzz holds 0.74 electrons, and the two across it 0.54 each on average. These counts move charge from anions to cations, so they compare only between sites with like neighbours, and to about 0.03 electron. In our tests such counts followed large changes of a gradient, but not always those of about 10%.", "Where the asymmetry is near 1, Vzz's sign and axis say little.", "The remaining notes are on the crystal's structure and ground state.", "The crystal's relaxation began in space group P1 with 16 atoms in the primitive cell, and ended within 0.03 Å of the higher symmetry of space group C2."]}, "run_times": {"this_property": ["r²SCAN single point with electric field gradients (16 atoms, 150 k-points, 800 eV cutoff): 53 s on 16 vCPUs (AMD EPYC).", "r²SCAN single point (16 atoms, 150 k-points): 25 s on 16 vCPUs (AMD EPYC).", "Together these used 21 vCPU-minutes."]}}